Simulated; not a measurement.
{"title": "SiH₃(g) + H* → SiH₄(g), at a surface C atom at a step's edge on H-covered 4H-SiC(0001) with bilayer steps", "sort": "abstraction by a radical", "process": "epitaxy on 4H-SiC from the vapour, or its doping, pretreatment or contamination", "equation": "SiH₃(g) + H* → SiH₄(g)", "surface": "H-covered 4H-SiC(0001) with bilayer steps: the face that ends in Si, with a strip of the top bilayer, four zigzag chains wide, that runs along ⟨11-20⟩ and repeats every eight. The slab is two atomic layers thinner between the strips. The site is at the edge that ends in atoms with one dangling bond each. At the other edge, a top atom of Si is bonded to the lower terrace, and one of C bears two H. The terraces are far narrower than an off-axis wafer's, and only one of the polytype's two sorts of bilayer is on top. Each dangling bond bears H. The site is a surface C atom at a step's edge. In the equation, * marks a group on the surface.", "molecules": ["the silyl radical"], "series": [{"series": "abstraction by a radical, as the face changes (reaction: SiH₃(g) + H* → SiH₄(g); crystal: 4H-SiC; cover of the other sites: H)", "what_changes": "the face", "here": "(0001) with bilayer steps, at a surface C atom at a step's edge"}, {"series": "abstraction by a radical, as the reaction changes (crystal: 4H-SiC; face: (0001) with bilayer steps; cover of the other sites: H; at a surface C atom at a step's edge)", "what_changes": "the reaction", "here": "SiH₃(g) + H* → SiH₄(g)"}], "method": {"slab": "The slab has 6 atomic layers, and was built at the bulk's r²SCAN+rVV10 lattice constants. Its lowest two layers are held, as is the underside's ending of H. The top's reconstruction and cover were chosen, and weren't tested against others. For this record DFT relaxed all but the 96 held atoms of the slab's 224 (Si₈₀C₈₀H₆₄), in a periodic cell of 12.30 by 21.30 Å at 90° (2.62 nm²) that is 22.5 Å high.", "dft": "Plane-wave PAW DFT in our DFT code, with a cutoff of 510 eV (around which the plane waves fade out), the single k-point (0.25, 0.25), Gaussian smearing of 0.02 eV and a dipole correction. Each gas is one molecule in a box, at the same cutoff. Structures were converged on r²SCAN+rVV10's own forces, to 0.03 eV/Å unless a doubt says otherwise, by our optimiser, in which a learned potential only chooses the next point. Each energy is then a single point with a search for lower electronic states, magnetic ones included. The values in HSE06-D3(BJ), rev-vdW-DF2, RPBE and ωB97M-V are such single points on r²SCAN+rVV10's structures, and not those methods' own minima or saddles. RPBE has no dispersion term, so can put a state that dispersion binds, as it does a large adsorbed molecule, far too high.", "search": "Paths were searched with the potential PET-MAD (PET-MAD-S 1.6, learned from r²SCAN without spin), with D3(BJ) added. From 1 choice of reacting atoms it relaxed 99 poses with the bonds half made, tried to climb from 5 of them to saddles, and drove the bonds from 10 other starts, and found 11 paths, repeats included. One of the lowest paths was then tried in DFT. Each saddle has a negative curvature in DFT, and was followed down on both sides. A lower path, or another reaction altogether, may exist. Any barrier between the gas and the path's start wasn't searched for in DFT.", "clusters": "A value “on a cluster” is the slab's in ωB97M-V, plus the named method's less ωB97M-V's on CH13Si4, which is cut from each structure around the reacting atoms, with H on its 7 cut bonds. A gas is its own cluster. Those runs are our DFT code's, all-electron and scalar-relativistic, with the functionals in x2c-TZVPPall with added diffuse functions, and with no counterpoise correction. CCSD(T) is on restricted Hartree–Fock orbitals, with a frozen core and frozen natural orbitals, in x2c-TZVPPall, and MP2 adds the step to x2c-QZVPPall with diffuse functions, without extrapolating. Whatever the cluster leaves out, such as most of a molecule's binding by dispersion, stays the hybrid's. As a test of the cut, the change from r²SCAN+rVV10 to ωB97M-V in the barrier differs by 0.01 eV between cluster and slab, or 1% of that value.", "zero_point_terms": "They are harmonic, from the vibrations of 11 atoms at and around the reacting bonds, with all the others held. Each is for r²SCAN+rVV10's own states, and needn't suit a method whose value is between others.", "warnings": "The optimiser's points go through the program's interface for dynamics, which can warn of a trajectory's energy whenever the search jumps to an unrelated structure. A real change of electronic state at a given structure shows against its single point, and is then listed as a doubt."}, "known_errors": ["This sort of step missed our check against measurements. Against 3 measured activation energies for an H atom to take hydrogen from silicon or diamond, with zero-point terms added and the lowest of our mechanisms for each, r²SCAN+rVV10 was off by 0.15 eV on average (131% of their mean size), and too low in each. Most of that error is diamond's, as silicon has almost no barrier.", "In 94 random steps of this kind, a second search with two to four times the tries found a path more than 0.1 eV lower, or one with no barrier, in 6, where barriers averaged 1.0 eV. Six slower ones hadn't ended, and neither search can find a mechanism that wasn't among its routes.", "On our structures, mostly of non-metals, VASP's single points repeated 133 of r²SCAN+rVV10's barriers to 0.008 eV on average (1% of their mean size), and 159 reaction energies to 0.012 eV (1%). A finer k-mesh moved such values by under 0.01 eV on average (under 1%), and by 0.17 eV at most.", "Energies are electronic ones, extrapolated to no smearing, with no zero-point, thermal or entropy terms and no spin–orbit coupling. They hold for this slab and coverage, and the slab's size wasn't varied for this case."], "doubts": ["Some of these results are doubtful; see the notes after them."], "reacting_bonds": {"site_and_mechanism": "the radical bonds to the H atom", "bonds_to_form": ["Si225–H223"], "bonds_to_break": ["C30–H223"]}, "outcome": "One saddle was found on the path.", "values": [{"quantity": "barrier", "definition": "The energy of the saddle less that of the path's start.", "eV": {"r²SCAN+rVV10": 0.65, "CCSD(T) on a cluster": 0.8, "HSE06-D3(BJ)": 0.69, "rev-vdW-DF2": 0.6, "RPBE": 0.76, "ωB97M-V": 0.77}, "agreement": "The slab's 4 methods with dispersion span 0.17 eV, or 26% of r²SCAN+rVV10's value.", "zero_point_term_to_add_eV": {"r²SCAN+rVV10": -0.12}}, {"quantity": "saddle's energy from the gas", "definition": "The energy of the saddle less that of the reactants apart. It's negative where the saddle lies below the gas's level.", "eV": {"r²SCAN+rVV10": 0.44, "CCSD(T) on a cluster": 0.56, "HSE06-D3(BJ)": 0.35, "rev-vdW-DF2": 0.36, "RPBE": 0.84, "ωB97M-V": 0.54}, "agreement": "The slab's 4 methods with dispersion agree on the sign, and span 0.19 eV, or 43% of r²SCAN+rVV10's value. RPBE, without dispersion, has the same sign as r²SCAN+rVV10.", "zero_point_term_to_add_eV": {"r²SCAN+rVV10": -0.09}}, {"quantity": "reverse barrier", "definition": "The energy of the saddle less that of the path's end.", "eV": {"r²SCAN+rVV10": 0.22, "CCSD(T) on a cluster": 0.31, "HSE06-D3(BJ)": 0.16, "rev-vdW-DF2": 0.16, "RPBE": 0.35, "ωB97M-V": 0.33}, "agreement": "The slab's 4 methods with dispersion span 0.17 eV, or 77% of r²SCAN+rVV10's value.", "zero_point_term_to_add_eV": {"r²SCAN+rVV10": -0.08}}, {"quantity": "largest rise", "definition": "Each method's own largest rise from one state to a later one, between the reactants and the products, among the states that it calculated. In r²SCAN+rVV10 it's from the path's start to the saddle.", "eV": {"r²SCAN+rVV10": 0.65, "CCSD(T) on a cluster": 0.8, "HSE06-D3(BJ)": 0.84, "rev-vdW-DF2": 0.66, "RPBE": 0.84, "ωB97M-V": 0.77}, "agreement": "The slab's 4 methods with dispersion span 0.19 eV, or 29% of r²SCAN+rVV10's value.", "zero_point_term_to_add_eV": {"r²SCAN+rVV10": -0.12}}, {"quantity": "adsorption energy", "definition": "The energy of the path's start less that of the reactants apart. It's negative where the gas binds, before it reacts. Only places near the reacting sites were searched.", "eV": {"r²SCAN+rVV10": -0.21, "CCSD(T) on a cluster": -0.24, "HSE06-D3(BJ)": -0.34, "rev-vdW-DF2": -0.24, "RPBE": 0.08, "ωB97M-V": -0.24}, "agreement": "The slab's 4 methods with dispersion agree on the sign, and span 0.13 eV, or 62% of r²SCAN+rVV10's value. RPBE, without dispersion, has the opposite sign to r²SCAN+rVV10.", "zero_point_term_to_add_eV": {"r²SCAN+rVV10": 0.02}}, {"quantity": "reaction energy", "definition": "The energy of the products apart less that of the reactants apart. It's negative where the step releases energy. The surface after was relaxed from this path's end, and may not be in its lowest form.", "eV": {"r²SCAN+rVV10": 0.42, "CCSD(T) on a cluster": 0.51, "HSE06-D3(BJ)": 0.5, "rev-vdW-DF2": 0.43, "RPBE": 0.37, "ωB97M-V": 0.48}, "agreement": "The slab's 4 methods with dispersion agree on the sign, and span 0.08 eV, or 19% of r²SCAN+rVV10's value. RPBE, without dispersion, has the same sign as r²SCAN+rVV10.", "zero_point_term_to_add_eV": {"r²SCAN+rVV10": -0.03}}, {"quantity": "reaction energy before anything leaves", "definition": "The energy of the path's end less that of the reactants apart.", "eV": {"r²SCAN+rVV10": 0.22, "CCSD(T) on a cluster": 0.25, "HSE06-D3(BJ)": 0.19, "rev-vdW-DF2": 0.2, "RPBE": 0.49, "ωB97M-V": 0.21}, "agreement": "The slab's 4 methods with dispersion agree on the sign, and span 0.03 eV, or 14% of r²SCAN+rVV10's value. RPBE, without dispersion, has the same sign as r²SCAN+rVV10.", "zero_point_term_to_add_eV": {"r²SCAN+rVV10": -0.01}}, {"quantity": "desorption energy of what leaves", "definition": "The energy of the products apart less that of the path's end. It includes the surface's relaxation afterwards, and no barrier to it was searched for.", "eV": {"r²SCAN+rVV10": 0.2, "CCSD(T) on a cluster": 0.26, "HSE06-D3(BJ)": 0.31, "rev-vdW-DF2": 0.22, "RPBE": -0.12, "ωB97M-V": 0.27}, "agreement": "The slab's 4 methods with dispersion agree on the sign, and span 0.11 eV, or 55% of r²SCAN+rVV10's value. RPBE, without dispersion, has the opposite sign to r²SCAN+rVV10.", "zero_point_term_to_add_eV": {"r²SCAN+rVV10": -0.02}}], "rate_constants": {"about": "log₁₀ of rates in s⁻¹ over one saddle at one site, by harmonic transition-state theory. Each takes its method's energies, and r²SCAN+rVV10's quantum vibrations of the atoms that the zero-point terms cover, with those under 50 cm⁻¹ raised to that. The spread is that of the methods with dispersion. It isn't the whole error, since tunnelling, other paths, anharmonic motion and the other atoms' entropy are left out. None is given where a barrier is too low for the theory, or from a molecule that the method binds by under 3kT. They haven't been checked against measurements, and aren't rates of growth or etching.", "tables": [{"of": "From the gas over the saddle. It's for a free site and an ideal gas at 1 Torr, and holds while adsorbed molecules mostly desorb again. None is given where they would mostly fill the site.", "rates": [{"celsius": 1100, "log10_per_second": {"r²SCAN+rVV10": 2.5, "CCSD(T) on a cluster": 2.0, "HSE06-D3(BJ)": 2.8, "rev-vdW-DF2": 2.7, "RPBE": 1.0, "ωB97M-V": 2.1}, "spread_in_decades": 0.8}, {"celsius": 1350, "log10_per_second": {"r²SCAN+rVV10": 2.8, "CCSD(T) on a cluster": 2.4, "HSE06-D3(BJ)": 3.1, "rev-vdW-DF2": 3.0, "RPBE": 1.6, "ωB97M-V": 2.5}, "spread_in_decades": 0.7}, {"celsius": 1600, "log10_per_second": {"r²SCAN+rVV10": 3.1, "CCSD(T) on a cluster": 2.8, "HSE06-D3(BJ)": 3.3, "rev-vdW-DF2": 3.3, "RPBE": 2.0, "ωB97M-V": 2.8}, "spread_in_decades": 0.5}]}]}, "states": {"about": "All of these are r²SCAN+rVV10's, unless a key names another method. An atom's number is its place in the cell, and a bonded neighbour is any atom within about 1.3 times the sum of the covalent radii, which at a saddle can be a mere contact. Energies count from the surface before the step, with any arriving gas far away. An imaginary wavenumber is from DFT's curvature along a direction that the optimiser's model gave, so its size is a lower limit. Stiff vibrations are the harmonic ones above 1300 cm⁻¹, of the atoms around the reacting bonds alone. Bader's charges are left out where their basins were doubtful, and on a slab with covalent bonds between like atoms, where their signs can mislead. Löwdin's are on another scale, and are too positive by the electrons that their orbitals miss, as their mean shows. Atoms' moments are Hirshfeld's. A slab's gap and edges are those of the whole thin slab at its k-points, surface states and underside included, so they aren't the material's own. Those points omit Γ, so they can overstate even the slab's gap, and serve only to compare states. Where a molecule has no bound empty level, its LUMO is a state of its box. The dipole is the whole cell's, and is positive where its positive end is on top.", "in_order": [{"state": "the surface before the step", "is": "a minimum", "lengths_Å": {"C30–H223": 1.1}, "stiff_vibrations_per_cm": [2171, 2179, 3015], "bonded_neighbours_Å": {"C30": "H223 1.10, Si15 1.87, Si14 1.87, Si46 1.88", "H223": "C30 1.10"}, "loewdin_charges_e": {"C30": -0.95, "H223": 0.21, "mean of all atoms": 0.04}, "gap_eV": {"r²SCAN+rVV10": 3.36, "HSE06-D3(BJ)": 3.98}, "band_edges_from_the_vacuum_eV": {"r²SCAN+rVV10": {"highest_filled": -5.94, "lowest_empty": -2.58}, "HSE06-D3(BJ)": {"highest_filled": -6.33, "lowest_empty": -2.34}}, "dipole_e_Å": -2.38}, {"state": "the arriving gas", "is": "a molecule of SiH₃", "stiff_vibrations_per_cm": [2203, 2240, 2241], "bonded_neighbours_Å": {"Si225": "H228 1.48, H226 1.48, H227 1.48"}, "loewdin_charges_e": {"Si225": 0.39, "mean of all atoms": 0.05}, "moments_muB": {"molecule": 1.0, "Si225": 0.86}, "homo_lumo_gap_eV": {"r²SCAN+rVV10": 2.72, "HSE06-D3(BJ)": 3.07}}, {"state": "the path's start", "is": "a minimum", "energy_eV": -0.21, "lengths_Å": {"Si225–H223": 2.92, "C30–H223": 1.1}, "stiff_vibrations_per_cm": [2168, 2176, 2198, 2230, 2243, 2956], "bonded_neighbours_Å": {"C30": "H223 1.10, Si15 1.87, Si14 1.87, Si46 1.88", "H223": "C30 1.10", "Si225": "H226 1.48, H227 1.48, H228 1.48"}, "loewdin_charges_e": {"C30": -0.94, "H223": 0.2, "Si225": 0.37, "mean of all atoms": 0.04}, "moments_muB": {"cell": 1.0, "Si225": 0.75}, "gap_eV": {"r²SCAN+rVV10": 2.48, "HSE06-D3(BJ)": 2.88}, "dipole_e_Å": -2.37}, {"state": "the saddle", "is": "a saddle", "energy_eV": 0.44, "lengths_Å": {"Si225–H223": 1.63, "C30–H223": 1.57}, "angles_deg": {"C30–H223–Si225": 163}, "imaginary_wavenumber_per_cm": 900, "stiff_vibrations_per_cm": [2164, 2175, 2209, 2227, 2242], "bonded_neighbours_Å": {"C30": "Si15 1.86, Si14 1.86, Si46 1.86", "H223": "Si225 1.63", "Si225": "H226 1.48, H227 1.48, H228 1.48, H223 1.63"}, "loewdin_charges_e": {"C30": -0.84, "H223": 0.0, "Si225": 0.48, "mean of all atoms": 0.04}, "moments_muB": {"cell": 1.0, "C30": 0.41, "Si225": 0.26}, "gap_eV": {"r²SCAN+rVV10": 1.52, "HSE06-D3(BJ)": 2.12}, "dipole_e_Å": -2.37}, {"state": "the path's end", "is": "a minimum", "energy_eV": 0.22, "lengths_Å": {"Si225–H223": 1.48, "C30–H223": 3.03}, "stiff_vibrations_per_cm": [2177, 2184, 2229, 2233, 2237, 2241], "bonded_neighbours_Å": {"C30": "Si14 1.85, Si15 1.85, Si46 1.85", "H223": "Si225 1.48", "Si225": "H226 1.48, H227 1.48, H223 1.48, H228 1.48"}, "loewdin_charges_e": {"C30": -0.78, "H223": -0.1, "Si225": 0.55, "mean of all atoms": 0.04}, "moments_muB": {"cell": 1.0, "C30": 0.6}, "gap_eV": {"r²SCAN+rVV10": 1.71, "HSE06-D3(BJ)": 2.4}, "dipole_e_Å": -2.38}, {"state": "the surface after the step", "is": "a minimum", "stiff_vibrations_per_cm": [2177, 2185], "bonded_neighbours_Å": {"C30": "Si14 1.85, Si15 1.85, Si46 1.85"}, "loewdin_charges_e": {"C30": -0.78, "mean of all atoms": 0.04}, "moments_muB": {"cell": 1.0, "C30": 0.61}, "gap_eV": {"r²SCAN+rVV10": 1.69, "HSE06-D3(BJ)": 2.38}, "band_edges_from_the_vacuum_eV": {"r²SCAN+rVV10": {"highest_filled": -5.94, "lowest_empty": -4.25}, "HSE06-D3(BJ)": {"highest_filled": -6.32, "lowest_empty": -3.94}}, "dipole_e_Å": -2.4}, {"state": "the leaving gas", "is": "a molecule of SiH₄", "lengths_Å": {"Si225–H223": 1.48}, "stiff_vibrations_per_cm": [2237, 2243, 2243, 2244], "bonded_neighbours_Å": {"H223": "Si225 1.48", "Si225": "H228 1.48, H227 1.48, H223 1.48, H226 1.48"}, "loewdin_charges_e": {"H223": -0.08, "Si225": 0.56, "mean of all atoms": 0.05}, "homo_lumo_gap_eV": {"r²SCAN+rVV10": 8.81, "HSE06-D3(BJ)": 9.02}}]}, "structures": {"about": "Positions in Å of the reacting groups and the atoms that hold them, with the vacuum along +z. The slab is periodic in its plane, so two bonded atoms may be printed a cell apart. The minima and saddles are r²SCAN+rVV10's.", "the path's start": "Si14 3.08 8.77 12.75; Si15 6.15 8.77 12.75; C30 4.61 9.64 12.11; Si46 4.61 9.74 10.24; H223 4.61 10.65 12.54; Si225 3.77 12.67 14.48; H226 3.64 14.12 14.24; H227 4.51 12.38 15.73; H228 2.44 12.01 14.48", "the saddle": "Si14 3.07 8.76 12.75; Si15 6.15 8.77 12.75; C30 4.61 9.57 12.10; Si46 4.61 9.76 10.25; H223 4.57 10.89 12.95; Si225 4.34 11.97 14.15; H226 4.71 13.35 13.76; H227 5.14 11.52 15.31; H228 2.89 11.91 14.48", "the path's end": "Si14 3.06 8.78 12.76; Si15 6.16 8.78 12.76; C30 4.61 9.50 12.06; Si46 4.61 9.75 10.23; H223 5.47 11.52 14.15; Si225 4.36 12.34 14.69; H226 4.41 13.69 14.10; H227 4.49 12.42 16.17; H228 3.07 11.70 14.35"}, "notes_on_the_results": {"doubts": ["One of the potential's lowest adsorbed complexes reacted as DFT relaxed it, by this step or another, so there may be a way with no barrier, or a deeper well before the saddle."]}, "run_times": ["relaxations with the learned potential PET-MAD and D3(BJ) (224 atoms): 48 s on 8 vCPUs (AMD EPYC).", "search for the step's paths with the learned potential PET-MAD and D3(BJ) (228 atoms): 4,263 s on 16 vCPUs (Intel Xeon).", "r²SCAN+rVV10 relaxation in our DFT code, with the learned potential PET-MAD choosing the steps, 3 runs (223 to 228 atoms): 59 to 576 s each on 16 vCPUs (AMD EPYC).", "r²SCAN+rVV10 single point in our DFT code, with a search for lower electronic states, 6 runs (223 to 228 atoms): 127 to 448 s each on 16 vCPUs (AMD EPYC).", "r²SCAN+rVV10 relaxation of a molecule in our DFT code, with the learned potential PET-MAD choosing the steps, 2 runs (4 to 5 atoms): 31 to 36 s each on 8 vCPUs (AMD EPYC, Intel Xeon).", "r²SCAN+rVV10 single point of a molecule in our DFT code, with a search for lower electronic states, 2 runs (4 to 5 atoms): 18 to 40 s each on 8 vCPUs (AMD EPYC).", "r²SCAN+rVV10 search for saddles and their ends in our DFT code, with the learned potential PET-MAD choosing the steps (228 atoms): 5,018 s on 16 vCPUs (AMD EPYC).", "rev-vdW-DF2 single point of a molecule in our DFT code, with a search for lower electronic states, 2 runs (4 to 5 atoms): 13 to 21 s each on 8 vCPUs (AMD EPYC).", "RPBE single point of a molecule in our DFT code, with a search for lower electronic states, 2 runs (4 to 5 atoms): 8 to 11 s each on 8 vCPUs (AMD EPYC).", "HSE06-D3(BJ) single point of a molecule in our DFT code, with a search for lower electronic states, 2 runs (4 to 5 atoms): 10 to 20 s each on 8 vCPUs (AMD EPYC).", "ωB97M-V single point of a molecule in our DFT code, with a search for lower electronic states, 2 runs (4 to 5 atoms): 64 to 79 s each on 8 vCPUs (AMD EPYC).", "rev-vdW-DF2 single point in our DFT code, with a search for lower electronic states (224 atoms): 98 s on 16 vCPUs (AMD EPYC).", "RPBE single point in our DFT code, with a search for lower electronic states (224 atoms): 62 s on 16 vCPUs (AMD EPYC).", "HSE06-D3(BJ) single point in our DFT code, with a search for lower electronic states (224 atoms): 30 s on one H200.", "ωB97M-V single point in our DFT code, with a search for lower electronic states (224 atoms): 82 s on one H200.", "rev-vdW-DF2 single points on 4 structures in our DFT code, with a search for lower electronic states (228 atoms): 810 s on 16 vCPUs (Intel Xeon).", "RPBE single points on 4 structures in our DFT code, with a search for lower electronic states (228 atoms): 699 s on 16 vCPUs (AMD EPYC).", "HSE06-D3(BJ) single points on 4 structures in our DFT code, with a search for lower electronic states (228 atoms): 98 s on one H200.", "ωB97M-V single points on 4 structures in our DFT code, with a search for lower electronic states (228 atoms): 350 s on one H200.", "r²SCAN+rVV10 force constants by finite differences in our DFT code, 5 runs (223 to 228 atoms): 519 to 2,288 s each on 16 vCPUs (AMD EPYC).", "r²SCAN+rVV10 force constants by finite differences in our DFT code, 2 runs (4 to 5 atoms): 92 to 109 s each on 8 vCPUs (AMD EPYC).", "single points of a molecule or a capped cluster in HSE06-D3(BJ), ωB97M-V, r²SCAN+rVV10, in a triple-zeta basis, in our DFT code, 7 runs (4 to 18 atoms): 4 to 23 s each on 8 vCPUs (AMD EPYC).", "CCSD(T) of a molecule or a capped cluster in a triple-zeta basis, with MP2 in a quadruple-zeta one, in our DFT code, 7 runs (4 to 18 atoms): 4 to 481 s each on 8 vCPUs (AMD EPYC)."]}